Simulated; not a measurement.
{"formula": "K2TlCd2F7", "space_group": "I4/mmm", "property": "electric field gradients and quadrupole couplings", "method": {"name": "r²SCAN", "program": "dft", "known_error": "In our tests on 74 crystals, 83 quadrupole couplings of various elements lay typically 10% from the measured ones, and within 25% four times in five, though small ones can be far off."}, "notes": ["The gradients are for atoms at rest. Vzz is the tensor's principal value of largest size. A coupling is the size of eQVzz/h, for the isotope's tabulated quadrupole moment Q (Stone, IAEA, INDC(NDS)-0833, 2021). A site's number counts its element's sites in the structure's order.", "Spin–orbit coupling is left out, which can move the gradients at and beside Tl. In our tests it moved some heavy elements' by next to nothing, and Bi's in Bi₂Se₃ by over half.", "We haven't compared a gradient at Tl with measurement, so the known error doesn't cover it.", "The remaining notes are on the crystal's structure and ground state.", "Without spin–orbit coupling, the gap in r²SCAN of a halide of Tl or Pb is typically about 10% too narrow.", "With spin–orbit coupling a gap in r²SCAN is usually too narrow, so it needn't be nearer the real one than the gap without."], "values": {"sites": {"K": {"Vzz_1e21_V_per_m2": -2.08, "asymmetry": 0.0, "Vzz_axis": "along c (towards a neighbouring F)", "isotope": "39K", "quadrupole_coupling_size_MHz": 3.04, "highest_NQR_line_MHz": 1.52}, "Tl": {"Vzz_1e21_V_per_m2": 0.92, "asymmetry": 0.0}, "Cd": {"Vzz_1e21_V_per_m2": -2.0, "asymmetry": 0.0}, "F1": {"Vzz_1e21_V_per_m2": 7.1, "asymmetry": 0.0}, "F2": {"Vzz_1e21_V_per_m2": 4.16, "asymmetry": 0.0}, "F3": {"Vzz_1e21_V_per_m2": 7.04, "asymmetry": 0.08}}}, "structure": {"cell": {"a": 4.398, "c": 21.972}, "sites": [["K", "4e", 0, 0, 0.1846], ["Tl", "2a", 0, 0, 0], ["Cd", "4e", 0, 0, 0.399], ["F", "2b", 0, 0, 0.5], ["F", "4e", 0, 0, 0.2997], ["F", "8g", 0, 0.5, 0.0998]], "relaxed_in": "r²SCAN", "starting_structure": "a calculated one from the Alexandria database"}, "ground_state": {"method": "r²SCAN", "program": "dft", "energy_above_hull_meV_per_atom": 26, "magnetic_order": "none"}, "run_times": {"this_property": ["r²SCAN single point with electric field gradients (12 atoms, 243 k-points): 16 s on 4 vCPUs (Intel Xeon)."]}}